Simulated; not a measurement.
{"formula": "IrB", "space_group": "Cmcm", "property": "Mössbauer parameters", "of": {"nucleus": "193Ir"}, "method": {"name": "r²SCAN", "program": "dft", "known_error": "These runs use's own PAW data, which differ from the ground state's."}, "notes": ["Spin–orbit coupling is left out, which can move the gradients at and beside Ir. In our tests it moved some heavy elements' by next to nothing, and Bi's in Bi₂Se₃ by over half."], "caution": "The crystal's structure or ground state is in some doubt; see the notes after the results.", "structure": {"cell": {"a": 3.984, "b": 5.853, "c": 3.944}, "sites": [["Ir", "4c", 0, 0.2466, 0.25], ["B", "4c", 0, 0.6057, 0.25]], "relaxed_in": "r²SCAN", "starting_structure": "a guess, made by putting other elements into another crystal's structure, and relaxing or resizing it with learned potentials"}, "values": {"sites": {"Ir": {"isomer_shift_mm_per_s": 0.54, "quadrupole_splitting_mm_per_s": 6.38, "Vzz_1e21_V_per_m2": 41.3, "asymmetry": 0.06, "Vzz_axis": "along b (towards a neighbouring B)"}}}, "ground_state": {"method": "r²SCAN", "program": "dft", "energy_above_hull_meV_per_atom": 0, "magnetic_order": "none"}, "notes_on_the_results": {"notes": ["The parameters are for atoms at rest. Velocities are for the γ ray of 73 keV. The splitting has the sign of eQVzz, for the ground level's tabulated quadrupole moment Q of +751 mb (Stone, IAEA, INDC(NDS)-0833, 2021).", "By Löwdin's projections in the DFT code, Ir's d orbitals hold 7.83 electrons, and dxy + dx²−y² − (dxz + dyz)/2 − dz² is −0.18, with z along the axis of Vzz. These counts move charge from anions to cations, so they compare only between sites with like neighbours, and to about 0.03 electron. A positive imbalance makes Vzz more positive, but uneven p orbitals, which aren't counted, often outweigh it.", "The isomer shift is against Ir metal, from the density at the nucleus by a straight line that is fitted to the measured shifts of 7 sites. So few sites make the known error itself unsure, and five of them are complex ions, which we calculated in salts of our own choice.", "The remaining notes are on the crystal's structure and ground state.", "The crystal's relaxation began in space group Pnma with 8 atoms in the primitive cell, and ended within 0.03 Å of the higher symmetry of space group Cmcm.", "Learned potentials relaxed some other structures of this formula and put them higher, and DFT didn't calculate them, so one may still be lower."]}, "run_times": {"this_property": ["r²SCAN single point with electric field gradients (4 atoms, 21,952 k-points): 2.5 min on 4 vCPUs (Intel Xeon).", "r²SCAN single point with electric field gradients on a coarser k-mesh as a check (4 atoms, 8,400 k-points): 32 s on 4 vCPUs (Intel Xeon).", "r²SCAN single point (4 atoms, 4,608 k-points): 20 s on 4 vCPUs (AMD EPYC).", "Together these used 13 vCPU-minutes."]}}